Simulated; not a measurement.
{"step": "Zn(C2H5)2F* → Zn(C2H5)2* + F*", "face": "W(110)", "about": "Part of a network of reactions for the thermal atomic layer deposition of W on itself. The slab was cut from the crystal at rev-vdW-DF2's lattice (a = 3.172 Å), and is 6.7 Å thick, with its lowest 50% of atoms held. In rev-vdW-DF2's tests of this slab with Cl, CO and an adatom, a finer k-mesh than the energies' moved an energy of adsorption by up to 0.04 eV (2.1%), a wider cell (where the site was the same) by 0.010 eV (0.5%), and more held layers by 0.02 eV (0.8%), where the percentages are of those energies' mean size.", "method": "Plane-wave PAW DFT in our DFT code. rev-vdW-DF2 made the structures and vibrations, from starts that learned potentials proposed, and r²SCAN+rVV10, optB88-vdW and RPBE are single points on those structures. optB88-vdW is close kin to rev-vdW-DF2, so their agreement shows little, and RPBE has no dispersion, so it binds large fragments too weakly. A star marks what is adsorbed. Each fragment is alone in its cell on a clean face, where a film that grows is crowded and rough. Energies are electronic, with no zero-point energy unless they say so. The slab is W64, with its lowest 32 atoms held, in a cell of 1.14 nm² by 25 Å, with a dipole correction. Its k-mesh is 3×3 for structures and 3×3 for energies, which are extrapolated from a Gaussian smearing of 0.2 eV. Each energy had a search for lower electronic states. rev-vdW-DF2's also tested for a magnet, and the other methods have spin only where it found one. Wavenumbers are with the slab held still, so by the reduced mass the stretch of a bond to one of its atoms is too low, by up to about half where that atom is much the lighter. Reactants and products are each at their lowest found, and apart, from runs that aren't among those timed here. For a metal complex that any cycle doses, a whole silane, H2, O2, O3 and N2O, that is only among the forms in which it lands from the gas. Atoms count as bonded within 1.22 times the sum of their covalent radii plus 0.1 Å, and hollows of different stacking aren't told apart.", "search": "The learned potential PET-MAD began 18 scans and 40 guesses with the bonds half made, and refined the lowest, which it also tried at 24 other places. Another learned potential climbed from 32 copies of the lowest tops. DFT tried 3 of the lowest paths, and a lower one may exist. Moves between sites and conformers are taken to be faster than the step. One calculator jumped between all these structures, which is the likely cause of any warning on its trajectory's energy.", "known_errors": ["Against 15 barriers of small molecules on Ru, Rh, Ir and NiAl, derived from measurements (three are those of functionals that match molecular beams, one of them RPBE), the mean absolute error was 0.41 eV (46% of the mean size) in rev-vdW-DF2, 0.50 (55%) in r²SCAN+rVV10, 0.35 (39%) in optB88-vdW and 0.16 (18%) in RPBE. On average rev-vdW-DF2 put the 7 from the gas 0.56 eV (77%) too low, the 5 splittings on the surface 0.29 eV (31%) too low and the 3 recombinations 0.28 eV (22%) too high. In rev-vdW-DF2, 29 differences between them of over 0.2 eV (0.87 on average) were 58% off, and 86% had the right sign. So rev-vdW-DF2 missed our pass mark (0.2 eV and 25%, with differences under 50% off and 85% right in sign). RPBE met it. Trends between faces are barely tested. No measured case had a halogen, a precursor or a large ligand, or was on Mo or a silicide.", "In all 26 whole reactions that were checked against tabulated enthalpies (of metal halides, carbonyls and RuO₄), all four methods put the way from the gaseous precursor to the film too far uphill, by a mean 1.6 to 1.9 eV a molecule (47% to 57% of the mean size). Their spread doesn't show this error, and how it's shared among the steps is unknown.", "A random 162 steps were searched again on PET-MAD alone, about three times as hard and from another seed. In rev-vdW-DF2 its top was over 0.1 eV lower (about 14% of a typical barrier) in 24, and that much higher in 11. Only 10 of the lower ones were converged saddles that lead to the products, and those were at most 0.5 eV lower.", "As a test of the program alone, VASP made r²SCAN+rVV10 single points on the same structures for 1099 steps of smaller fragments without spin. Its barriers differed from our DFT code's by a mean 0.004 eV (0.6% of their mean size), and by at most 0.03."], "outcome": "The top is a saddle that was converged on DFT's forces, with a negative curvature along its mode. DFT relaxations from its two sides gave the structures before and after it. Those could stop at 0.05 eV/Å, so either may be a shelf and no true minimum.", "top_above_the_reactants_eV": {"rev-vdW-DF2": 0.05, "r²SCAN+rVV10": 0.1, "optB88-vdW": 0.03, "RPBE": -0.01, "range": "0.11 eV, of values near zero (0.07 eV without RPBE)"}, "reaction_energy_eV": {"rev-vdW-DF2": -0.2, "r²SCAN+rVV10": -0.22, "optB88-vdW": -0.18, "RPBE": -0.19, "range": "0.04 eV, 20% of their mean size (0.04 eV without RPBE)", "signs": "agree"}, "rates": {"about": "By transition-state theory, at kT/h over the highest in free energy of the top and the two sides, with no tunnelling, diffusion or count of equivalent paths. Where two fragments meet, a constant is per site, and is to be multiplied by both coverages. The adsorbate's atoms vibrate harmonically on a rigid slab, with imaginary modes and those under 50 cm⁻¹ raised to that, which understates the entropy of what is loosely bound.", "°C": [200, 300, 400], "forward": {"rev-vdW-DF2_zero_point_change_to_the_top_eV": -0.02, "rev-vdW-DF2_prefactor_over_the_top_at_300_°C_per_s": "7.4e+12", "log10_rate_constant_per_s": {"rev-vdW-DF2": [12.5, 12.6, 12.7], "r²SCAN+rVV10": [12.0, 12.2, 12.3], "optB88-vdW": [12.7, 12.8, 12.8], "RPBE": [13.0, 13.1, 13.1], "range": [1.0, 0.9, 0.8], "range_without_RPBE": [0.7, 0.6, 0.5]}}, "backward": {"rev-vdW-DF2_zero_point_change_to_the_top_eV": -0.03, "rev-vdW-DF2_prefactor_over_the_top_at_300_°C_per_s": "9.3e+12", "log10_rate_constant_per_s": {"rev-vdW-DF2": [10.6, 11.0, 11.3], "r²SCAN+rVV10": [9.9, 10.5, 10.9], "optB88-vdW": [11.0, 11.4, 11.7], "RPBE": [11.2, 11.6, 11.9], "range": [1.3, 1.1, 1.0], "range_without_RPBE": [1.1, 0.9, 0.8]}}}, "in_rev-vdW-DF2": {"apart": {"Zn(C2H5)2F*": "Zn to 3 W; C to 1 W; H to 1 W; F to 1 W", "Zn(C2H5)2*": "Zn to 4 W; C to 1 W", "F*": "F to 2 W"}, "along_the_path": {"before": {"eV_against_the_top_on_the_structures_mesh": -0.05, "parting_Zn1–F16_Å": 2.23, "bonded": "Zn to 3 W; C to 1 W; H to 1 W; F to 1 W"}, "top": {"eV_against_the_top_on_the_structures_mesh": 0.0, "parting_Zn1–F16_Å": 2.54, "bonded": "Zn to 2 W; C to 1 W; F to 1 W"}, "after": {"eV_against_the_top_on_the_structures_mesh": -1.06, "parting_Zn1–F16_Å": 3.93, "bonded": "Zn to 3 W; C to 3 W; H to 1 W (×3); C to 1 W; F to 1 W"}}, "at_the_top": {"bonds_to_the_slab_Å": {"Zn1–W(s)": [2.65, 2.72], "C9–W(s)": [2.37], "F16–W(s)": [1.95]}, "own_bonds_Å": {"Zn1–C2": 1.98, "C2–C5": 1.53, "Zn1–C9": 2.21, "C9–C12": 1.53}, "bader_charge_e": -0.84, "bader_charges_e": {"Zn1": 0.53, "C2": -0.25, "C5": 0.04, "C9": -0.42, "C12": 0.04, "F16": -0.68}, "work_function_eV": {"clean": 5.02, "with_it": 4.75}, "d_band_centre_of_the_bonded_atoms_when_clean_eV": 0.0, "largest_move_of_a_slab_atom_Å": 0.2, "wavenumbers_cm-1": "123i 32 35 59 73 84 91 111 137 146 157 186 226 230 247 278 407 488 496 613 792 896 921 927 975 994 1099 1119 1165 1208 1313 1354 1354 1393 1400 1425 1435 1445 2535 2860 2881 2905 2925 2950 2956 2970 2991 3003", "structure_Å": "Zn1 0.00 0.00 2.33; C2 -1.09 0.06 3.98; H3 -1.47 -0.96 4.15; H4 -0.36 0.28 4.79; C5 -2.22 1.08 3.96; H6 -2.96 0.85 3.18; H7 -2.76 1.11 4.92; H8 -1.85 2.10 3.76; C9 2.19 -0.29 2.46; H10 1.87 -1.10 3.15; H11 3.04 -0.83 1.94; C12 2.75 0.89 3.25; H13 3.17 1.67 2.59; H14 1.98 1.38 3.86; H15 3.56 0.56 3.93; F16 0.53 2.47 2.13; W(s) 1.60 -0.30 0.16; W(s) -1.17 -0.34 -0.03; W(s) 0.70 2.32 0.19"}}, "notes": ["Past the top further bonds part, to give Zn(C2H5)* + C2H5* + F*, so the path doesn't end at the equation's products, and any backward rate follows only from detailed balance."], "run_times": ["a search for a fragment's poses with the learned potential PET-MAD (80 atoms): 1,056 s on 16 vCPUs (Intel Xeon).", "a search for a step's saddles with the learned potential PET-MAD (80 atoms): 1,116 s on 16 vCPUs (Intel Xeon).", "rev-vdW-DF2 search for a saddle and its ends in our DFT code, with the learned potential PET-MAD choosing the steps, 2 runs (80 atoms): 1,448 to 5,425 s each on 16 vCPUs (Intel Xeon).", "rev-vdW-DF2 relaxation of a slab in our DFT code (64 atoms): 78 s on 16 vCPUs (Intel Xeon).", "rev-vdW-DF2 single point on a slab in our DFT code, with a search for lower electronic states, 3 runs (64 to 80 atoms): 122 to 1,089 s each on 16 vCPUs (AMD EPYC, Intel Xeon).", "r²SCAN+rVV10 single point on a slab in our DFT code, with a search for lower electronic states, 2 runs (64 to 80 atoms): 151 to 620 s each on 16 vCPUs (AMD EPYC, Intel Xeon).", "optB88-vdW single point on a slab in our DFT code, with a search for lower electronic states, 2 runs (64 to 80 atoms): 45 to 90 s each on 16 vCPUs (AMD EPYC).", "RPBE single point on a slab in our DFT code, with a search for lower electronic states, 2 runs (64 to 80 atoms): 29 to 129 s each on 16 vCPUs (AMD EPYC).", "searches for saddles and their ends with a learned potential, and not DFT (80 atoms): 38 s on one shared H100.", "rev-vdW-DF2 force constants of an adsorbate by finite differences in our DFT code, 3 runs (80 atoms): 1,138 to 1,669 s each on 16 vCPUs (AMD EPYC)."]}